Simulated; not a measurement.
{"formula": "Ca2RuPt3Si4", "space_group": "P-4m2", "property": "Bader charges", "method": {"name": "r²SCAN, with Bader's analysis of the density", "program": "our DFT code", "known_error": "In our tests on over 100 crystals, our DFT code's and VASP's mean charges of an element differed by 0.01 e in the median, and by about 0.3 e at most, in perchlorates, where our DFT code's match a calculation with all the electrons."}, "notes": ["Sites are numbered by element in the order of the structure's list, and are given only where an element's atoms differ by 0.05 e or more.", "A Bader charge is not an oxidation state: in a salt it's usually smaller, and in an alloy it also counts how the atoms share the space.", "Our own script averages the atoms' charges, and gives any maximum of the density on a bond between two like atoms of a non-metal or metalloid to those atoms.", "Electrons between the atoms, as in an electride, count as an atom's unless the density has a maximum there.", "The values leave out spin–orbit coupling."], "values": {"mean_charges_e": {"Ca": 1.43, "Ru": -0.76, "Pt": -1.88, "Si": 0.89}, "charges_of_unlike_sites_e": {"Pt1": -1.53, "Pt2": -2.06, "Si1": 1.02, "Si2": 1.02, "Si3": 0.75}, "mean_basin_volumes_Å3": {"Ca": 12.7, "Ru": 19.8, "Pt": 25.3, "Si": 12.5}}, "structure": {"cell": {"a": 4.132, "c": 10.014}, "sites": [["Ca", "2g", 0, 0.5, 0.2512], ["Ru", "1a", 0, 0, 0], ["Pt", "1b", 0.5, 0.5, 0], ["Pt", "2g", 0, 0.5, 0.6286], ["Si", "1c", 0.5, 0.5, 0.5], ["Si", "1d", 0, 0, 0.5], ["Si", "2g", 0, 0.5, 0.8741]], "relaxed_in": "r²SCAN", "starting_structure": "a calculated one from the Alexandria database"}, "ground_state": {"method": "r²SCAN", "program": "our DFT code", "energy_above_hull_meV_per_atom": 0, "magnetic_order": "none"}, "run_times": {"this_property": ["Our DFT code, r²SCAN single point with Bader charges (10 atoms, 576 k-points): 54 s on 4 vCPUs (AMD EPYC)."]}}